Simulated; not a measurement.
{"formula": "SrTl2Po2", "space_group": "R-3m", "property": "electric field gradients and quadrupole couplings", "method": {"name": "r²SCAN+rVV10", "program": "dft", "known_error": "In our tests on 74 crystals, 83 quadrupole couplings of various elements lay typically 10% from the measured ones, and within 25% four times in five, though small ones can be far off."}, "notes": ["The gradients are for atoms at rest. Vzz is the tensor's principal value of largest size. A coupling is the size of eQVzz/h, for the isotope's tabulated quadrupole moment Q (Stone, IAEA, INDC(NDS)-0833, 2021).", "Spin–orbit coupling is left out, which can move the gradients at and beside Tl and Po. In our tests it moved some heavy elements' by next to nothing, and Bi's in Bi₂Se₃ by over half.", "We haven't compared a gradient at Tl and Po with measurement, so the known error doesn't cover it.", "The remaining notes are on the crystal's structure and ground state.", "Nearly all the compounds of Po from which the hull is built are copies of like elements' compounds, so a missing competing phase is likelier than usual.", "The ground state's two gaps alone don't show whether spin–orbit coupling has inverted the bands.", "Without spin–orbit coupling, the gap in r²SCAN+rVV10 of a compound of Pb, Bi or Po can be far wider than the real one, as it is in PbTe and Bi₂Te₃.", "With spin–orbit coupling a gap in r²SCAN+rVV10 is usually too narrow, unless the bands are inverted, so it needn't be nearer the real one than the gap without."], "values": {"sites": {"Sr": {"Vzz_1e21_V_per_m2": 0.29, "asymmetry": 0.0, "Vzz_axis": "along c", "isotope": "87Sr", "quadrupole_coupling_size_MHz": 2.11, "highest_NQR_line_MHz": 0.351}, "Tl": {"Vzz_1e21_V_per_m2": 0.32, "asymmetry": 0.0}, "Po": {"Vzz_1e21_V_per_m2": -7.6, "asymmetry": 0.0}}}, "structure": {"cell": {"a": 4.832, "c": 28.005}, "sites": [["Sr", "3a", 0, 0, 0], ["Tl", "6c", 0, 0, 0.201], ["Po", "6c", 0, 0, 0.4037]], "relaxed_in": "r²SCAN+rVV10", "starting_structure": "a guess, made by putting other elements into another crystal's structure, with its cell estimated from like compounds, by learned potentials and a fit to DFT's volumes"}, "ground_state": {"method": "r²SCAN+rVV10", "program": "dft", "energy_above_hull_meV_per_atom": 20, "magnetic_order": "none"}, "run_times": {"this_property": ["r²SCAN+rVV10 single point with electric field gradients (5 atoms, 256 k-points): 24 s on 4 vCPUs (Intel Xeon)."]}}